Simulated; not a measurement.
{"formula": "TaB2", "space_group": "P6/mmm", "property": "sound speeds, the Debye temperature, and rough estimates of the thermal conductivity", "method": {"name": "Christoffel's equation for sound, starting from the crystal as relaxed in r²SCAN+rVV10", "program": "dft", "run_in": "r²SCAN+rVV10", "by_quantity": ["Debye temperature, longitudinal speed of sound, transverse speed of sound: r²SCAN+rVV10, from the elastic constants"], "in_general": "The elastic constants, from strained cells in the ground state's own method, give the speeds and the Debye temperature. Cahill's model gives the conductivity of a glass, and Slack's formula a rough one for the crystal, with no scattering calculated and the anharmonicity guessed from Poisson's ratio. In our test on 51 measured crystals, with r²SCAN's elastic constants, Slack's was typically off by a factor of 2.6, either way. The ground state's own program gives the stresses. Our own scripts fit the elastic constants to them, and apply the published formulas."}, "structure": {"cell": {"a": 3.087, "c": 3.298}, "sites": [["Ta", "1a", 0, 0, 0], ["B", "2d", "1/3", "2/3", 0.5]], "relaxed_in": "r²SCAN+rVV10", "starting_structure": "a measured one from the Crystallography Open Database"}, "values": {"longitudinal_sound_speed_of_a_polycrystal_in_km/s": 6.97, "shear_sound_speed_of_a_polycrystal_in_km/s": 4.12, "Debye_mean_of_the_sound_speeds_in_km/s": 4.55, "highest_sound_speed_in_any_direction_in_km/s": 7.18, "lowest_sound_speed_in_any_direction_in_km/s": 3.59, "acoustic_impedance_of_a_polycrystal_in_MRayl": 86.1, "Debye_temperature_from_the_elastic_constants_in_K": 649, "least_lattice_thermal_conductivity_at_300_K_by_Cahill's_model_in_W/(m_K)": 1.5, "lattice_thermal_conductivity_at_300_K_by_Slack's_formula_in_W/(m_K)": null}, "notes_on_the_results": {"notes": ["Sound, from the elastic constants by the DFT code's r²SCAN+rVV10: in a polycrystal 6.97 km/s lengthwise and 4.12 in shear, from a bulk modulus of 321 GPa, a shear modulus of 209 GPa and a density of 12.36 g/cm³. Its acoustic impedance is 86.1 MRayl.", "The three waves' speeds in km/s are 7.15, 4.42 and 4.27 along a; 6.12, 4.27 and 4.27 along c. Over all directions they range from 3.59 to 7.18.", "Debye temperature: 649 K, from a mean speed of 4.55 km/s, which is over the single crystal's directions and weights the slowest waves most.", "Cahill's model gives 1.50 W/(m K) at 300 K for the conductivity that its lattice would have as a glass, which is roughly the least that it could have.", "In r²SCAN+rVV10 it is a metal, whose electrons carry and scatter heat, so Slack's estimate is left out."]}, "run_times": {"this_calculation": ["r²SCAN+rVV10 relaxation in a fixed cell for the elastic constants, 4 runs (3 atoms, 12,672 k-points): from 7 s (1 step) to 55 s (3 steps) on 16 vCPUs (Intel Xeon), summing to 97 s."]}}